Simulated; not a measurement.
{"formula": "BaMnO3", "space_group": "P6_3cm", "property": "altermagnetism and spin splitting", "method": {"name": "r²SCAN+U (U = 1.7 eV on Mn)", "program": "dft", "known_error": "Its classing of a given order agreed with a second analysis for all 137 antiferromagnets in our tests, and r²SCAN overstated the largest splitting by 40% in the one metal that we set against photoemission (Yang et al., arXiv:2405.12575)."}, "notes": ["These values belong to the calculated collinear order, which may well not be the real one, and another order would have others.", "A mean splitting is over a k-mesh with points where symmetry allows no splitting, which in our tests made it typically 5% too low, and can hide most of a small one.", "The remaining notes are on the crystal's structure and ground state.", "In our tests on oxides, the gap in r²SCAN with a U missed measured ones by 0.5 eV on average, and was about as often too wide as too narrow.", "r²SCAN+U can choose the wrong magnetic order, or give one to a crystal that really has none."], "values": {"is_altermagnet": true, "largest_spin_moment_within_a_sphere_μB": 2.54, "wave_type": "g", "mean_splitting_in_the_top_1_eV_of_filled_states_eV": 0.004, "mean_splitting_in_the_bottom_1_eV_of_empty_states_eV": 0.004, "largest_splitting_in_those_filled_states_eV": 0.062, "is_clearly_below_other_sorts_of_order": false, "best_other_order_less_best_altermagnet_meV_per_magnetic_atom": 0.1}, "measured": ["Measured: ordered moment 1.31 μB (for Mn, at 1.7 K, by neutron diffraction, on a powder)."], "structure": {"cell": {"a": 9.906, "c": 4.868}, "sites": [["Ba", "6c", 0.3338, 0, 0], ["Mn", "2a", 0, 0, 0.1895], ["Mn", "4b", "1/3", "2/3", 0.2933], ["O", "6c", 0.1477, 0, 0.4375], ["O", "12d", 0.1856, 0.5188, 0.5448]], "relaxed_in": "r²SCAN+U (U = 1.7 eV on Mn)", "starting_structure": "a measured one from the Crystallography Open Database"}, "ground_state": {"method": "r²SCAN+U", "program": "dft", "energy_above_hull_meV_per_atom": 0, "magnetic_order": "antiferromagnetic"}, "notes_on_the_results": {"notes": ["In the calculated order, spins are opposed in all of the Mn1–Mn1 pairs at 2.43 Å and in all of the Mn2–Mn2 pairs at 2.43 Å. An element's sites are numbered as they come in the structure. The real crystal's pattern can be another.", "It is an altermagnet, of g-wave type. No translation or inversion takes one spin's atoms to the other's, but a glide reflection does. So the two spins' bands are split, with a sign that changes across four surfaces through Γ. Of the orders that were searched, the best that isn't an altermagnet lies within 0.5 meV per Mn of it, which is too close to rank. The two oppose about the same shares of the near pairs of spins, so a list of orders by those shares may show them as one. An order that alternates from cell to cell is no altermagnet. For each of the 3 distinct ways to double the cell, the one that is most like this order was also run, with no atom moved from this order's own relaxed structure. The lowest of those, which alternates across the (100) planes, lies within 0.5 meV per Mn of it, which is too close to rank. The energy that is given for the best other order counts the lowest of the doubled cells too.", "The splittings leave out spin–orbit coupling, and are between each band and the same band of the other spin at its k-point. The largest splitting found in the top 1 eV of the filled states is 0.062 eV, between −0.40 and −0.34 eV from the valence top, at a point near k = (0.4, 0.2, 0.33). Bands are paired in order of energy, which understates a splitting where they cross. Here k is in the reciprocal axes of the conventional cell."]}, "run_times": {"this_property": ["r²SCAN+U single point, 4 runs (spin-polarised): from 39 s to 91 s (both of those: 60 atoms, 48 k-points) on 16 vCPUs (AMD EPYC), summing to 4.1 min."]}}